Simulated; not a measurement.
{"formula": "Ba2LuO4", "space_group": "I4/mmm", "property": "plasma frequency and Fermi velocity", "method": {"name": "r²SCAN", "program": "The DFT code and BoltzTraP2 26.3.1", "known_error": "In our tests on 28 metals, its plasma frequencies missed the measured ones by 13% in the median and were mostly too high, most of all in the magnets Fe and FeSn, at 1.7 and 2.6 times the measured."}, "notes": ["BoltzTraP2 interpolated the bands from 387 irreducible k-points. The sums over the Fermi surface are at 300 K, without spin–orbit coupling. The plasma frequency is Drude's, unscreened. All electrons are taken to have one mean free path λ, which isn't calculated. Correlations that make electrons heavier are left out.", "These are the figures of the magnetic order that is given, and can change much with that order.", "The remaining notes are on the crystal's structure and ground state.", "Without a U, r²SCAN can turn an insulating oxide or halide with moments into a metal.", "r²SCAN can give a metal moments that are too large, or that the real one lacks, and can choose the wrong order."], "values": {"plasma_frequency_eV": 1.73, "rms_fermi_velocity_1e5_m_per_s": 1.75, "resistivity_times_mean_free_path_1e-16_ohm_m2": 33.6, "lowest_plasma_frequency_eV": 1.16, "highest_plasma_frequency_eV": 1.96, "resistivity_times_mean_free_path_along_best_axis_1e-16_ohm_m2": 30.1, "resistivity_times_mean_free_path_along_worst_axis_1e-16_ohm_m2": 44.1, "spin_polarisation_of_current_percent": -100}, "structure": {"cell": {"a": 4.283, "c": 13.367}, "sites": [["Ba", "4e", 0, 0, 0.356], ["Lu", "2a", 0, 0, 0], ["O", "4c", 0, 0.5, 0], ["O", "4e", 0, 0, 0.1633]], "relaxed_in": "r²SCAN", "starting_structure": "a calculated one from the Alexandria database"}, "ground_state": {"method": "r²SCAN", "program": "dft", "energy_above_hull_meV_per_atom": 48, "magnetic_order": "ferromagnetic"}, "notes_on_the_results": {"notes": ["The plasma frequency is 1.96 eV in the ab plane and 1.16 along c, with a root mean square of 1.73.", "The resistivity times λ is 30.1 × 10⁻¹⁶ Ω m² in the ab plane and 44.1 along c, with a harmonic mean of 33.6.", "The mean plasma frequency is 0.08 eV for the majority spin and 1.73 eV for the minority spin, which add in squares. In these sums the two spins have 0.00 and 0.65 states per eV and atom. With one relaxation time, the current's spin polarisation is 100%, in favour of the minority spin."]}, "run_times": {"this_property": ["r²SCAN single point with band energies, 5 runs (7 atoms, 784 k-points, spin-polarised): from 11 s (bands at 65 k-points) to 24 s (bands at 387 k-points) on 16 vCPUs (AMD EPYC), summing to 1.7 min.", "BoltzTraP2, band interpolation and Boltzmann transport, 3 runs (7 atoms, 7 bands): from 4 s (65 irreducible k-points) to 7 s (387 irreducible k-points) on 4 vCPUs (AMD EPYC), summing to 15 s.", "Together these used 28 vCPU-minutes."]}}